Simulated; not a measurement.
{"formula": "In2S3", "space_group": "Cm", "property": "relaxed structure and formation energy", "method": {"name": "r²SCAN+rVV10", "program": "our DFT code", "known_error": "On layered crystals in our tests, it missed measured formation enthalpies by 0.08 eV per atom and volumes by 1.9% on average. Its competing phases and elements may have used any of our builds. Put on one zero, their energies agreed within 0.13 meV per atom in nine of ten, but about one magnetic run in fifty ended in another state."}, "notes": ["The hull is built from a list of measured and predicted phases of these elements, in the same method. Most of those were relaxed by a learned potential and then loosely by DFT, which in a few left the potential's cell as it was.", "A label such as In1 counts that element's sites, in the structure's order.", "The formation energy is relative to fcc In and orthorhombic S₈.", "The gap in r²SCAN+rVV10 is typically 20 to 30% too narrow, by our tests."], "caution": "Some of these results are doubtful; see the notes after them.", "structure": {"cell": {"a": 6.677, "b": 3.782, "c": 9.303, "beta": 104.37}, "sites": [["In", "2a", 0, 0, 0], ["In", "2a", 0.182, 0, 0.5982], ["S", "2a", 0.3723, 0, 0.1347], ["S", "2a", 0.5312, 0, 0.799], ["S", "2a", 0.8062, 0, 0.4641]], "relaxed_in": "r²SCAN+rVV10", "before_relaxation": {"source": "a calculated one from the Alexandria database", "space_group": "Cm", "cell": {"a": 6.778, "b": 3.826, "c": 9.883, "beta": 104.56}, "sites": [["In", "2a", 0, 0, 0], ["In", "2a", 0.1901, 0, 0.6129], ["S", "2a", 0.3707, 0, 0.1281], ["S", "2a", 0.5215, 0, 0.809], ["S", "2a", 0.816, 0, 0.4867]]}}, "values": {"formation_energy_eV_per_atom": -0.745, "energy_above_hull_meV_per_atom": 27, "cohesive_energy_eV_per_atom": 3.65, "band_gap_eV": 1.37, "gap_is_direct": false, "least_direct_gap_eV": 1.78, "density_g_per_cm3": 4.76, "volume_Å3_per_atom": 22.75, "magnetic_order": "none", "dimensions_of_bonding": 2, "is_polar": true, "nearest_neighbours_Å": {"In–S": 2.49}, "neighbours": {"In1": "6 S (5 at 2.49 to 2.70 and 1 at 3.22 Å)", "In2": "6 S (4 at 2.51 to 2.60 and 2 at 3.00 Å)", "S1": "3 In (1 at 2.49 and 2 at 2.53 Å)", "S2": "6 In at 2.60 to 3.22 Å", "S3": "3 In (1 at 2.51 and 2 at 2.52 Å)"}, "shortest_distances_of_other_pairs_Å": {"In–In": 3.78}, "lowest_mixture_of_other_formulas": [{"formula": "In11S16", "space_group": "P-4m2", "share_of_atoms": 0.982, "formation_energy_eV_per_atom": -0.751, "structure_is_from": "the Materials Project"}, {"formula": "S", "share_of_atoms": 0.018}], "energy_above_that_mixture_meV_per_atom": -8}, "measured": ["Measured on In2S3 (beta, tetragonal, I41/amd): band gap 2.0 eV (single crystal, optical absorption).", "Measured on In2S3 (I41/amd): band gap 2.1 eV.", "Measured on In2S3 (β, I41/amd): band gap 2.0 eV.", "Measured on In2S3 (I41/amd): cohesive energy 3.45 eV per atom (heats of formation).", "Measured on In2S3 (I41/amd): density 4.63 g/cm³.", "Measured on In2S3 (β, I41/amd): density 4.61 g/cm³.", "Measured on In2S3 (I41/amd): formation enthalpy -82.8 kcal/mol (Knudsen mass spectrometry).", "Measured on In2S3 (I41/amd): formation enthalpy -355.6 kJ/mol (298 K).", "Measured on In2S3 (SOL-A): formation enthalpy -85 kcal/mol (298 K).", "Measured on In2S3 (β, I41/amd): smallest direct gap 2.03 eV (300 K, optical).", "Measured on In2S3 (β, I41/amd): smallest direct gap 2.0 eV (300 K, optical).", "Measured on In2S3 (R-3c): volume 21.83 Å³/atom (diffraction)."], "repeats": [{"of": "relaxation and ground state", "report": ["VASP relaxed In₂S₃ again in r²SCAN+rVV10, from our DFT code's structure but with its own starting spins, with VASP's own PAW files and energies of the elements. Our DFT code's values are in brackets.", "It has space group Cm, with a = 6.679 Å (6.677 Å), b = 3.782 Å (3.782 Å), c = 9.303 Å (9.303 Å), β = 104.46° (104.37°), and no atom shifted by more than 0.005 Å within the cell.", "Formation energy: −0.747 eV per atom (−0.745).", "Volume: 22.76 Å³ per atom (22.75).", "Gap: 1.37 eV (1.37)."], "run_times": {"this_calculation": ["The learned potential PET-OMat, finite-difference Hessian to precondition DFT's relaxation, 2 runs (5 atoms): 9 to 10 s each on 4 vCPUs (AMD EPYC)."]}}], "notes_on_the_results": {"notes": ["A learned potential took the relaxation's first steps, and DFT finished it. Its relaxation looked for no distortion of lower symmetry, except any that an order of spins or orbitals brings. A separate calculation of its harmonic phonons, in the same method, gave an imaginary mode. That may mean that the crystal would distort at 0 K. These values are for the structure as given.", "Through its 6 S, each In shares edges with 9 In, and corners with 3 In (In–S–In 165 to 170°).", "The strongest bonds, judged by their lengths, form layers, and the shortest contact between those is S–S at 3.66 Å.", "The crystal lies 27 meV per atom above another structure of this formula, a measured one (COD 4000813) in space group I4_1/amd. That structure has a formation energy of −0.772 eV per atom and 23.7 Å³ per atom, and is listed with 40 atoms in its primitive cell. On its own mesh of k-points, that structure's gap is 1.5 eV in r²SCAN+rVV10.", "No moments survive from a start with parallel spins.", "The band gap is indirect, from a point near k = (0, 0.15, 0) to the zone-boundary point k = (0.5, 0.5, 0). The least direct gap lies at the zone-boundary point k = (1, 0, −0.5). Here k is in the reciprocal axes of the conventional cell."]}, "run_times": {"relaxation_and_ground_state": ["The learned potential PET-MAD, first guess at the structure, which DFT may not use (5 atoms): 11 s on 4 vCPUs (AMD EPYC).", "Our DFT code, r²SCAN+rVV10 single point (5 atoms, 72 k-points, spin-polarised): 8 s on 4 vCPUs (AMD EPYC).", "Our DFT code, r²SCAN+rVV10 relaxation (5 atoms, 72 k-points, 8 steps): 14 s on 4 vCPUs (AMD EPYC).", "Our DFT code, r²SCAN+rVV10 relaxation (5 atoms, 400 k-points, 5 steps): 14 s on 16 vCPUs (AMD EPYC).", "Our DFT code, r²SCAN+rVV10 single point with band energies, 4 runs (5 atoms, 100 k-points): from 6 s (bands at 5 k-points) to 14 s (bands at 126 k-points) on 4 vCPUs (AMD EPYC), summing to 36 s.", "Together these used 8.3 vCPU-minutes."]}}